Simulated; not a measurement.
{"formula": "Ba2ZnGa7", "space_group": "P-4m2", "property": "relaxed structure and formation energy", "method": {"name": "r²SCAN", "program": "dft", "known_error": "On alloys and other crystals with few anions or none in our tests, it missed measured formation enthalpies by 0.05 eV per atom and volumes by 1.5% on average. Its competing phases and elements may have used any of our builds. Put on one zero, their energies agreed within 0.13 meV per atom in nine of ten, but about one magnetic run in fifty ended in another state."}, "notes": ["A learned potential took the relaxation's first steps, and DFT finished it. No distortion of lower symmetry was looked for, except any that an order of spins or orbitals brings, so the crystal may be unstable against one.", "The hull is built from a list of measured and predicted phases of these elements, in the same method. Most of those were relaxed by a learned potential and then loosely by DFT, which in a few left the potential's cell as it was.", "The states at the Fermi level are averaged over about 0.1 eV.", "A label such as Ga1 counts that element's sites, in the structure's order.", "The formation energy is relative to bcc Ba, hcp Zn and α-Ga.", "Our list of phases has no other structure of this formula, so none was compared."], "structure": {"cell": {"a": 4.522, "c": 10.829}, "sites": [["Ba", "2g", 0, 0.5, 0.25], ["Zn", "1a", 0, 0, 0], ["Ga", "1b", 0.5, 0.5, 0], ["Ga", "1c", 0.5, 0.5, 0.5], ["Ga", "1d", 0, 0, 0.5], ["Ga", "2g", 0, 0.5, 0.6296], ["Ga", "2g", 0, 0.5, 0.8727]], "relaxed_in": "r²SCAN", "before_relaxation": {"source": "a calculated one from the Alexandria database", "space_group": "P-4m2", "cell": {"a": 4.597, "c": 10.878}, "sites": [["Ba", "2g", 0, 0.5, 0.2493], ["Zn", "1a", 0, 0, 0], ["Ga", "1b", 0.5, 0.5, 0], ["Ga", "1c", 0.5, 0.5, 0.5], ["Ga", "1d", 0, 0, 0.5], ["Ga", "2g", 0, 0.5, 0.6308], ["Ga", "2g", 0, 0.5, 0.874]]}}, "values": {"formation_energy_eV_per_atom": -0.484, "energy_above_hull_meV_per_atom": 1, "cohesive_energy_eV_per_atom": 3.03, "band_gap_eV": 0.0, "states_at_fermi_level_per_eV_per_atom": 0.31, "unenhanced_sommerfeld_coefficient_mJ_per_K2_per_mol_of_atoms": 0.73, "density_g_per_cm3": 6.21, "volume_Å3_per_atom": 22.15, "magnetic_order": "none", "dimensions_of_bonding": 3, "is_polar": false, "nearest_neighbours_Å": {"Ga–Ga": 2.63, "Zn–Ga": 2.65, "Ba–Ga": 3.45}, "neighbours": {"Ba": "14 Ga (4 at 3.45, 4 at 3.46 and 6 at 3.53 Å) and 2 Zn at 3.53 Å", "Zn": "8 Ga (4 at 2.65 and 4 at 3.20 Å) and 4 Ba at 3.53 Å", "Ga1": "4 Ga at 2.65 Å, 4 Zn at 3.20 Å and 4 Ba at 3.53 Å", "Ga2 and Ga3": "8 Ga (4 at 2.66 and 4 at 3.20 Å) and 4 Ba at 3.53 Å [distorted cuboctahedron]", "Ga4": "5 Ga (1 at 2.63 and 4 at 2.66 Å) and 4 Ba at 3.45 Å", "Ga5": "3 Ga (1 at 2.63 and 2 at 2.65 Å), 2 Zn at 2.65 Å and 4 Ba at 3.46 Å"}, "lowest_mixture_of_other_formulas": [{"formula": "BaGa4", "space_group": "I4/mmm", "share_of_atoms": 0.788, "formation_energy_eV_per_atom": -0.509, "structure_is_from": "the Materials Project"}, {"formula": "BaZn13", "space_group": "Fm-3c", "share_of_atoms": 0.108, "formation_energy_eV_per_atom": -0.216, "structure_is_from": "the Materials Project"}, {"formula": "BaGa2", "space_group": "P6/mmm", "share_of_atoms": 0.104, "formation_energy_eV_per_atom": -0.577, "structure_is_from": "the Materials Project"}], "energy_above_that_mixture_meV_per_atom": 1}, "notes_on_the_results": {"notes": ["The relaxed crystal is itself among the listed phases, one from Alexandria.", "No moments survive from a start with parallel spins."]}, "run_times": {"relaxation_and_ground_state": ["The learned potential PET-MAD, first guess at the structure, which DFT may not use (10 atoms): 11 s on 4 vCPUs (Intel Xeon).", "r²SCAN single point, 4 runs (10 atoms): from 14 s (144 k-points, light settings) to 22 s (384 k-points) on 4 vCPUs (AMD EPYC), summing to 68 s.", "r²SCAN relaxation, 2 runs (10 atoms): 8 s (384 k-points, 4 steps) and 10 s (192 k-points, 5 steps) on 16 vCPUs (AMD EPYC).", "r²SCAN single point with band energies (10 atoms, 196 k-points, bands at 121 k-points): 10 s on 16 vCPUs (AMD EPYC).", "Together these used 13 vCPU-minutes."]}}